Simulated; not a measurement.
{"material": "amorphous Sb₁₆Te₇₆Se₈", "nominal_atomic_percent": {"Sb": 16.0, "Se": 8.0, "Te": 76.0}, "how_its_cells_were_made": "A learned potential (a NEP) cooled 6 melts of about 100 atoms (starting temperature 1200 K) at 0.7 to 2.1 K/ps, under 0.3 GPa, and another, PET-MAD, annealed them. VASP, in r²SCAN+rVV10 without spin, then relaxed each glass's atoms and volume at 0 K. The melts were cooled under a load, which was chosen to bring six trial glasses near their measured densities. So fast a quench leaves more disorder than a real glass has, and the composition may really crystallise or unmix.", "cell": "Number 2 of 6. One cell's values scatter about the glass's.", "atoms_in_the_cell": {"Sb": 16, "Se": 8, "Te": 76}, "structure": {"method": "A learned potential's quench, last relaxed in r²SCAN+rVV10 by our DFT code.", "cubic_cell_side_angstrom": 15.189, "positions_angstrom": {"Sb": [[2.8, 0.27, 9.38], [3.79, 6.53, 11.26], [9.16, 5.4, 5.66], [4.53, 12.98, 2.58], [0.38, 4.6, 4.07], [6.79, 6.2, 14.41], [11.62, 11.9, 11.2], [6.18, 5.81, 8.32], [5.27, 4.14, 4.87], [11.15, 2.51, 3.92], [4.38, 9.38, 14.73], [14.67, 12.7, 3.49], [7.62, 2.01, 7.17], [7.01, 9.06, 11.19], [5.81, 13.39, 8.97], [3.29, 6.32, 2.39]], "Se": [[5.36, 3.31, 7.77], [6.87, 8.96, 8.5], [6.25, 6.47, 5.77], [7.82, 3.02, 4.65], [3.73, 6.66, 8.66], [3.93, 13.65, 10.86], [4.41, 15.1, 7.41], [5.52, 5.06, 2.38]], "Te": [[7.11, 0.57, 10.14], [14.81, 15.18, 5.44], [1.63, 3.09, 12.32], [0.46, 7.47, 8.64], [0.57, 13.23, 7.3], [14.46, 14.66, 13.33], [4.21, 9.38, 11.54], [7.17, 9.03, 14.57], [10.67, 4.65, 12.71], [1.94, 1.07, 14.27], [12.29, 2.47, 14.31], [13.27, 14.45, 1.73], [2.63, 12.23, 5.67], [8.03, 2.65, 13.58], [9.87, 0.55, 10.31], [5.68, 0.98, 13.24], [4.45, 9.41, 2.55], [6.73, 5.77, 11.59], [10.61, 14.26, 12.52], [4.78, 10.34, 7.81], [11.95, 2.64, 8.29], [0.21, 13.41, 11.05], [1.97, 14.36, 1.9], [8.19, 2.49, 1.09], [10.84, 0.87, 6.24], [8.8, 14.03, 3.68], [13.74, 1.8, 2.95], [10.5, 9.92, 5.54], [9.15, 4.1, 8.42], [13.35, 14.06, 9.33], [1.68, 1.88, 5.81], [14.97, 7.17, 2.81], [14.4, 9.11, 4.93], [12.31, 12.8, 5.11], [1.68, 3.93, 1.63], [5.7, 0.17, 3.63], [10.98, 10.88, 2.02], [7.44, 11.87, 2.57], [9.48, 11.64, 9.39], [13.12, 4.55, 10.49], [7.95, 13.2, 6.55], [12.14, 8.43, 10.59], [1.74, 10.01, 2.04], [10.01, 0.36, 1.43], [4.32, 2.32, 0.12], [9.79, 6.93, 11.02], [7.97, 9.02, 3.87], [12.04, 4.8, 5.41], [14.33, 4.63, 14.95], [2.63, 5.77, 5.29], [12.79, 7.55, 8.02], [13.61, 11.31, 1.07], [11.84, 6.74, 2.84], [7.47, 11.94, 11.25], [13.35, 1.81, 11.77], [1.06, 10.17, 9.08], [6.19, 11.33, 5.52], [0.4, 7.37, 14.68], [4.8, 12.72, 14.85], [3.34, 1.68, 3.48], [10.04, 12.17, 14.92], [10.37, 10.12, 13.04], [0.27, 9.99, 11.83], [14.63, 1.56, 8.84], [1.54, 12.12, 0.21], [8.95, 6.6, 2.86], [7.16, 14.1, 14.48], [9.81, 7.84, 7.26], [0.73, 7.21, 11.83], [3.97, 6.46, 14.58], [12.84, 10.8, 7.03], [11.45, 8.24, 0.45], [0.45, 4.33, 9.31], [12.65, 6.51, 13.7], [1.78, 9.57, 5.95], [3.84, 2.75, 10.68]]}}, "density": {"method": "The volume that VASP's r²SCAN+rVV10 gave after the learned potential's quench.", "known_error": "It was about 4% under the measured density in 32 chalcogenide glasses and films.", "g_per_cm3": 5.82}, "thermal_conductivity": {"method": "Calculated by the harmonic theory of Allen and Feldman, in r²SCAN+rVV10 without spin, by our plane-wave PAW DFT code. That relaxed the cell's atoms again at its volume, to 0.003 eV/Å, and found its force constants by perturbation theory, at 300 eV and Γ. They were interpolated to 4×4×4 wavevectors. The long-ranged forces of the Born charges are left out in this cell, where the filled and empty levels at that k-point, which may be a defect's, lie within 0.5 eV, and the levels there are smeared by 0.05 eV. A mode's diffusivity sums its couplings to the others by the heat flux, and we gave that sum's delta function a Gaussian's standard deviation of 0.26 meV, which is four spacings of the lower half of the modes. The modes have Bose–Einstein statistics, and the structure is frozen at every temperature. Anharmonicity, the long free paths of sound waves, any electrons' heat and a film's interfaces are left out.", "known_error": "It usually reads low, and it failed its check on changes. For about 35 chalcogenide glasses and films at room temperature, it gave a median of about 0.75 of the measured value, and 0.6 to 1.15 for eight in ten. Most bulk selenides read about 0.7, as did Ge₂Sb₂Te₅, the best-measured film, while one laboratory's films and two Te-rich glasses mostly read high. It followed the changes among bulk Ge–Ga–Se glasses, but among like tellurides it did worse than assuming none. Other temperatures are unchecked, and many such glasses soften or crystallise below 600 K.", "cautions": ["Some of these results are doubtful; see the notes after them."], "at_300_k_w_per_m_k": 0.151, "along_x_y_and_z_at_300_k_w_per_m_k": [0.159, 0.147, 0.146], "by_temperature_w_per_m_k": {"100 K": 0.142, "150 K": 0.148, "200 K": 0.149, "250 K": 0.15, "300 K": 0.151, "400 K": 0.151, "500 K": 0.152, "600 K": 0.152}, "notes_on_the_results": {"cautions": ["In this cell, some interpolated modes away from Γ are imaginary, and are left out."]}}, "notes_on_the_results": {"remarks": ["3 of the 6 melts showed Bragg peaks at first, and ended amorphous only when cooled again, faster."]}, "run_times": ["r²SCAN+rVV10 relaxation, perturbation theory and Allen–Feldman sums in our DFT code (100 atoms): 3,582 s on 16 vCPUs (AMD EPYC)."]}